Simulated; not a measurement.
{"conductor": "NiAl (CsCl type)", "grain_boundary": "asymmetric 52.2° boundary (3 -4 0)/(2 -11 10) (Σ75)", "guest": "O", "series": ["One O atom in each repeat of the asymmetric 52.2° boundary (3 -4 0)/(2 -11 10) (Σ75) of NiAl (CsCl type)"], "method_of_the_energies": "Plane-wave PAW DFT in our DFT code, at 0 K, without vibrations or spin–orbit coupling. The periodic cell has 312 atoms, and two boundaries about 15 Å apart, which an inversion makes alike. r²SCAN relaxed its atoms (to 0.015 eV/Å, on a coarser mesh, and without the program's test for saddles) and its third vector. The energies are single points on a mesh of 18 k-points in the whole zone, in a single layer along the normal, with a Gaussian smearing of 0.15 eV extrapolated to none, and with the search for lower electronic states on. Those in PBEsol and RPBE are on r²SCAN's structures, scaled evenly to each method's own bulk volume. The plane waves fade out smoothly around 540 eV in r²SCAN, 510 eV in PBEsol and 510 eV in RPBE. The segregation energy is the cost of moving the guest to the boundary from the perfect crystal, so a negative one favours the boundary. In the perfect crystal the guest is taken as an added atom, and has the lowest of 1 form that r²SCAN relaxed, in holes that a learned potential proposed. That cell is fixed, and has 144 sites and 84 k-points. Any of the host's formula units that are gained or lost count at the bulk's energy. The clean boundary has the same cutoffs and k-points.", "method_of_the_resistance": "Landauer transmission at zero bias between two semi-infinite perfect crystals, from plane-wave PAW DFT in our DFT code, in r²SCAN, PBEsol and LAK (the meta-GGA of Lebeda, Aschebrock and Kümmel), all on one structure. The junction's potential comes from a slab of 471 atoms, with about 15 Å or more of each crystal, k-points that span 38 Å or more, a Gaussian smearing of 0.1 eV and no search for lower electronic states. Each crystal's potential comes from a bulk run of its own. The plane waves fade out smoothly around 540 eV in r²SCAN, 510 eV in PBEsol and 570 eV in LAK. The conductance per area, G, is averaged over the electrons' energies at 300 K, with the atoms at rest, and is summed over 50 inequivalent k-points in r²SCAN, on a fixed mesh of 12×8. With G₁ and G₂ the perfect crystals' ballistic conductances, the specific resistance is 1/G − (1/G₁ + 1/G₂)/2, a formula that takes the arriving electrons' directions to be randomised. 1 fΩ m² is 10⁻¹⁵ Ω m². The junction is one boundary of the periodic cell, cut midway to the next on each side, and not relaxed again. The program's second, refined self-consistent run was left out.", "structure_found_by": "The clean boundary is the lowest that r²SCAN relaxed after a search on learned potentials. The learned potential PET-MAD relaxed one O atom in each of 209 of the boundary's holes, which gave 141 unlike sites that lie within 4 Å of its plane and beside a disturbed atom. This series takes that potential's three lowest, and others spread evenly over its ranks. This one was number 3 from the lowest, and r²SCAN relaxed it, with no annealing. The guests repeat with the cell.", "tests": "For three lone O and C atoms at such boundaries in Ru and Cu, finer meshes at the boundary changed the segregation energy by at most 0.025 eV (2.5%). A finer sum over k-points, with 15 Å of each crystal in place of 11, changed the added resistance by at most 3% of itself. Thicker grains weren't tested with a guest. Without one, grains about 1.7 times as thick changed the resistance by 7% in MoSi2, by 4% in Cu and by under 2% in seven other conductors. On 15 ordered grain boundaries in 11 conductors, 25 Å of each crystal in the slab changed the resistance by at most 0.5%. As a second code, SIESTA with TBtrans repeated 21 of our smaller general boundaries and faults in PBEsol, on the same structures and by the same formula. Of those, 9 had guests, and all were drawn at random. Our DFT code's whole resistance differed from SIESTA's by a median 0.9%, and by at most 19%.", "lab_check": "We found no usable measurement of what a known amount of an impurity adds to a boundary's resistance. On elemental metals' clean boundaries this method missed its lab check, as in earlier studies, since real polycrystals resisted up to several times as much. These energies haven't been compared with measurements.", "geometry": {"chosen": "At random, from the boundaries with unlike planes on the two sides that fit a small periodic cell, are turned by over 15° and lie over 10° from a symmetric one, leaving out those near Σ3 to Σ11. It stands for a general boundary, but isn't a draw from a real film's.", "lower grain": {"plane": "(3 -4 0)", "along_x": "[0 0 -1]"}, "upper grain": {"plane": "(2 -11 10)", "along_x": "[-1 -2 -2]"}, "disorientation_deg": 52.2, "that_smallest_equivalent_rotation's_axis_from_the_boundary's_normal_deg": 90, "sigma": 75, "largest_strain_of_either_grain_in_the_plane_percent": 0.0, "r²SCAN_lattice_constants_A": [2.864, 2.864, 2.864]}, "doubts": ["Some of these results are doubtful; see the notes after them."], "guests_per_nm2": 0.81, "resistance": {"r²SCAN": {"specific_resistance_fOhm_m2": 0.812, "conductance_per_fOhm_m2": 0.5609, "perfect_crystal's_ballistic_conductance_per_fOhm_m2": {"lower grain": 1.03, "upper grain": 1.04}, "percent_of_channels_reflected": {"lower grain": 45.3, "upper grain": 45.8}, "percent_that_must_reflect_for_want_of_a_channel_at_the_same_wavevector_of_this_cell": {"lower grain": 4.0, "upper grain": 4.0}, "change_in_the_resistance_on_every_other_k_point_percent": 0.7}, "PBEsol": {"specific_resistance_fOhm_m2": 0.772, "conductance_per_fOhm_m2": 0.575, "perfect_crystal's_ballistic_conductance_per_fOhm_m2": {"lower grain": 1.03, "upper grain": 1.04}, "percent_of_channels_reflected": {"lower grain": 44.2, "upper grain": 44.6}, "percent_that_must_reflect_for_want_of_a_channel_at_the_same_wavevector_of_this_cell": {"lower grain": 3.0, "upper grain": 4.0}, "change_in_the_resistance_on_every_other_k_point_percent": 0.5}, "LAK": {"specific_resistance_fOhm_m2": 0.876, "conductance_per_fOhm_m2": 0.5412, "perfect_crystal's_ballistic_conductance_per_fOhm_m2": {"lower grain": 1.02, "upper grain": 1.04}, "percent_of_channels_reflected": {"lower grain": 47.1, "upper grain": 47.7}, "percent_that_must_reflect_for_want_of_a_channel_at_the_same_wavevector_of_this_cell": {"lower grain": 4.0, "upper grain": 5.0}, "change_in_the_resistance_on_every_other_k_point_percent": 0.7}}, "its_range_across_methods_as_percent_of_their_mean": 12.7, "resistivity_that_one_such_boundary_across_a_line_every_10_nm_would_add_uOhm_cm": {"r²SCAN": 8.12, "PBEsol": 7.72, "LAK": 8.76}, "the_clean_boundary": {"r²SCAN_energy_J_m2": 1.31, "specific_resistance_fOhm_m2": {"r²SCAN": 0.723, "PBEsol": 0.689, "LAK": 0.778}}, "added_resistance": {"fOhm_m2": {"r²SCAN": 0.09, "PBEsol": 0.083, "LAK": 0.098}, "as_percent_of_the_clean": {"r²SCAN": 12.4, "PBEsol": 12.1, "LAK": 12.7}, "agreement": "Every method has the resistance rise.", "fOhm_m2_on_every_other_k_point": {"r²SCAN": 0.092, "PBEsol": 0.085, "LAK": 0.099}}, "the_boundary": {"about": "In r²SCAN, against the perfect crystal with as many atoms. An atom is disturbed if its dozen or so nearest neighbours lie, as a root mean square, over 0.25 Å from their places on either side, where one of the wrong element counts as missing. Those counts, the distances and the holes are of the host's atoms alone. A guest's neighbours reach to 1.25 times its shortest bond to another element, allowing for the atoms' sizes.", "guests": [{"height_over_the_boundary's_plane_A": 1.4, "neighbours_A": [["Al", 1.9], ["Al", 1.93], ["Al", 1.94], ["Ni", 1.95], ["Al", 1.98]], "Voronoi_volume_A3": 9.2}], "the_guest_in_the_bulk": {"sort": "an added atom", "neighbours_A": [["Al", 1.76], ["Al", 1.77], ["Ni", 1.92], ["Ni", 1.93]], "Voronoi_volume_A3": 8.4}, "farthest_that_a_host_atom_moved_A": 0.35, "with_the_guests": {"repeat's_area_A2": 123.0, "excess_volume_A3_per_A2": 0.31, "disturbed_atoms_per_nm2": 44.7, "thickness_of_their_layer_A": 7.1, "change_in_pairs_within_2.67_A_per_nm2": {"Al–Al": 6.5, "Al–Ni": -33.3, "Ni–Ni": 19.5}, "shortest_distances_A": {"Al–Al": {"here": 2.62, "in_the_bulk": 2.86}, "Al–Ni": {"here": 2.28, "in_the_bulk": 2.48}, "Ni–Ni": {"here": 2.38, "in_the_bulk": 2.86}}, "roomiest_hole's_distance_to_its_atoms_A": {"here": 2.08, "in_the_bulk": 1.6}}, "clean": {"repeat's_area_A2": 123.0, "excess_volume_A3_per_A2": 0.29, "disturbed_atoms_per_nm2": 44.7, "thickness_of_their_layer_A": 6.8, "change_in_pairs_within_2.67_A_per_nm2": {"Al–Al": 7.3, "Al–Ni": -33.3, "Ni–Ni": 17.1}, "shortest_distances_A": {"Al–Al": {"here": 2.61, "in_the_bulk": 2.86}, "Al–Ni": {"here": 2.27, "in_the_bulk": 2.48}, "Ni–Ni": {"here": 2.38, "in_the_bulk": 2.86}}, "roomiest_hole's_distance_to_its_atoms_A": {"here": 2.08, "in_the_bulk": 1.6}}}, "structure": {"repeat_in_the_plane_A": [[8.5913, 0.0, 0.0], [-2.8638, 14.3188, 0.0]], "lower_crystal": {"fills_the_heights_below_A": -0.143, "vectors_A": [[-2.8638, 0.0, 0.0], [0.0, -14.3188, 0.0], [0.0, -4.0093, 0.5728]], "atoms_A": [["Ni", 4.296, 12.314, 0.286], ["Al", 2.864, 14.319, 0.0]]}, "atoms_between_A": [["Al", 5.73, -0.006, -0.005], ["Al", 0.0, 0.0, 0.0], ["Al", 2.861, 0.006, 0.005], ["Ni", 1.434, 12.302, 0.109], ["Ni", -1.429, 12.317, 0.118], ["Ni", 4.303, 12.294, 0.117], ["Al", -0.008, 10.299, 0.414], ["Al", 5.731, 10.297, 0.424], ["Al", 2.882, 10.291, 0.434], ["Ni", 1.415, 8.286, 0.827], ["Ni", 4.31, 8.283, 0.836], ["Ni", -1.432, 8.274, 0.838], ["Al", -0.012, 6.292, 1.169], ["Al", 2.848, 6.305, 1.17], ["Al", 5.733, 6.297, 1.186], ["Ni", 4.26, 4.323, 1.55], ["Ni", 7.174, 4.3, 1.566], ["Ni", 1.431, 4.295, 1.61], ["Al", -0.011, 2.3, 1.876], ["Al", 2.881, 2.313, 1.889], ["Al", 5.727, 2.314, 1.89], ["Ni", 4.316, 0.295, 2.048], ["Ni", 7.154, 0.291, 2.068], ["Ni", 1.444, 0.318, 2.072], ["Al", 2.878, 12.581, 2.13], ["Al", -0.002, 12.605, 2.147], ["Al", 5.758, 12.598, 2.159], ["Ni", 1.405, 10.59, 2.368], ["Ni", -1.423, 10.582, 2.39], ["Ni", 4.338, 10.562, 2.405], ["Al", 2.834, 8.599, 2.792], ["Al", -0.023, 8.595, 2.826], ["Al", 5.76, 8.58, 2.835], ["Ni", 1.387, 6.626, 3.148], ["Ni", 4.267, 6.614, 3.165], ["Ni", 7.174, 6.574, 3.205], ["Al", 5.676, 4.608, 3.477], ["Al", 0.033, 4.585, 3.585], ["Al", 2.806, 4.591, 3.619], ["Ni", 1.416, 2.549, 3.899], ["Ni", 7.176, 2.62, 3.967], ["Ni", 4.334, 2.648, 4.0], ["Al", -0.029, 0.591, 4.099], ["Al", 2.929, 0.632, 4.1], ["Ni", 4.314, 12.849, 4.106], ["Ni", 1.454, 12.902, 4.105], ["Al", 5.758, 0.624, 4.118], ["Ni", -1.369, 12.954, 4.196], ["Al", 2.846, 10.847, 4.303], ["Al", 0.009, 10.898, 4.362], ["Al", 5.824, 10.873, 4.394], ["Ni", 4.288, 8.887, 4.757], ["Ni", 1.327, 8.862, 4.867], ["Ni", -1.355, 8.893, 4.935], ["Al", 2.802, 6.949, 5.084], ["Al", 5.696, 6.95, 5.184], ["Al", -0.033, 6.806, 5.247], ["Ni", 7.018, 4.88, 5.346], ["Ni", 4.281, 4.899, 5.494], ["Al", 2.921, 2.753, 6.006], ["Ni", 1.372, 0.864, 6.048], ["Al", 0.071, 3.024, 6.053], ["Al", 2.928, 13.104, 6.086], ["Al", 5.83, 2.918, 6.105], ["Al", 5.698, 13.093, 6.141], ["Ni", 4.27, 11.102, 6.148], ["Ni", 1.496, 11.126, 6.19], ["Al", 0.144, 13.264, 6.198], ["Ni", 4.501, 0.922, 6.258], ["Ni", 7.221, 0.864, 6.267], ["Ni", -1.266, 11.291, 6.328], ["Al", 2.829, 9.154, 6.777], ["Al", 5.626, 9.14, 6.795], ["Al", 2.177, 5.145, 6.883], ["Ni", 3.903, 6.938, 7.166], ["Ni", 1.243, 7.369, 7.203], ["Ni", -0.164, 5.254, 7.232], ["Al", -0.024, 9.514, 7.262], ["Ni", -1.355, 7.482, 7.279], ["Al", 5.801, 5.454, 7.335], ["Ni", 5.708, 11.026, 8.165], ["Al", 3.26, 11.432, 8.191], ["Ni", 2.814, 0.535, 8.255], ["Ni", 0.885, 12.178, 8.256], ["Al", 0.38, 1.102, 8.292], ["Al", -1.427, 12.841, 8.311], ["Ni", 4.629, 13.445, 8.315], ["Ni", 1.921, 3.175, 8.32], ["Al", 2.307, 14.19, 8.396], ["Al", 4.319, 2.483, 8.558], ["O", 2.803, 9.648, 8.649], ["Ni", 6.647, 1.785, 8.651], ["Al", -0.41, 3.672, 8.918], ["Al", 3.614, 5.09, 9.087], ["Ni", 1.252, 5.726, 9.177], ["Al", 2.693, 7.767, 9.255], ["Ni", 5.871, 4.26, 9.281], ["Al", -1.15, 6.257, 9.312], ["Ni", 5.142, 7.015, 9.343], ["Al", 6.502, 9.046, 9.437], ["Ni", 0.206, 8.258, 9.466], ["Al", 1.436, 10.371, 9.81], ["Ni", 4.259, 9.767, 9.944], ["Ni", -0.908, 11.139, 9.971], ["Al", 5.261, 11.943, 10.217], ["Ni", 2.783, 12.555, 10.218], ["Al", 0.444, 13.239, 10.285], ["Ni", -1.914, 13.963, 10.353], ["Al", 2.442, 1.566, 10.47], ["Al", 7.159, 0.194, 10.486], ["Ni", 4.77, 0.877, 10.553], ["Ni", 0.11, 2.134, 10.693], ["Al", 1.588, 4.118, 10.911], ["Al", 6.328, 2.714, 10.943], ["Ni", 3.976, 3.452, 10.943], ["Ni", -0.806, 4.708, 11.152], ["Ni", 3.009, 6.127, 11.213], ["Al", 5.408, 5.47, 11.259], ["Al", 0.66, 6.763, 11.341], ["Ni", 6.876, 7.451, 11.389], ["Al", 4.483, 8.082, 11.555], ["Ni", 2.075, 8.77, 11.588], ["Al", -0.333, 9.444, 11.667], ["Ni", 5.881, 10.152, 11.807], ["Al", 3.423, 10.839, 11.972], ["Ni", 1.016, 11.502, 11.987], ["Al", -1.373, 12.225, 12.143], ["Ni", 4.796, 12.894, 12.356], ["Al", 2.42, 13.53, 12.404], ["Ni", 0.048, 14.249, 12.425], ["Al", 0.544, 0.548, 12.573], ["Ni", 2.031, 2.535, 12.732], ["Ni", 6.758, 1.161, 12.76], ["Al", 4.388, 1.862, 12.777], ["Al", -0.358, 3.145, 12.947], ["Ni", 5.854, 3.839, 13.087], ["Al", 3.457, 4.526, 13.093], ["Ni", 1.055, 5.146, 13.148], ["Al", 7.286, 5.854, 13.28], ["Ni", 4.899, 6.517, 13.401], ["Al", 2.518, 7.173, 13.436], ["Ni", 0.129, 7.855, 13.483], ["Al", 6.331, 8.527, 13.62], ["Ni", 3.937, 9.188, 13.762], ["Al", 1.546, 9.865, 13.803], ["Ni", -0.859, 10.553, 13.85], ["Al", 5.348, 11.207, 14.066], ["Ni", 2.947, 11.867, 14.194], ["Al", 0.557, 12.558, 14.236], ["Ni", -1.824, 13.228, 14.371], ["Al", 4.374, 13.866, 14.549], ["Ni", 4.854, 0.239, 14.594], ["Al", 2.472, 0.918, 14.64], ["Ni", 0.078, 1.549, 14.773], ["Al", 6.294, 2.234, 14.903], ["Ni", 3.925, 2.92, 14.936], ["Al", 1.537, 3.552, 14.978], ["Ni", -0.85, 4.237, 15.107]], "upper_crystal": {"fills_the_heights_above_A": 15.155, "vectors_A": [[-8.5913, 0.0, 0.0], [2.8638, -14.3188, 0.0], [3.8184, 1.3364, 0.1909]], "atoms_A": [["Ni", -0.85, 4.237, 15.107], ["Al", -3.236, 4.905, 15.203]]}}, "notes_on_the_results": {"doubts": ["The segregation energy counts from the guest as an added atom in the bulk. ", "Atoms in the middle between the two boundaries lie up to 0.2 Å from the crystal's sites, so the junction is strained where it meets the perfect crystals, and a longer cell may give other values.", "In r²SCAN, PBEsol and LAK: a crystal's potential in the slab strays from its bulk's by over 0.15 eV somewhere, so the slab may be too short."]}, "run_times": ["relaxations of the guest in the boundary's holes, on the learned potential PET-MAD (312 atoms): 1,050 s on 32 vCPUs (Intel Xeon).", "r²SCAN relaxation of the boundary with its guest, in our DFT code (312 atoms): 21 s on one H100.", "r²SCAN single points of the grains' perfect crystals, in our DFT code, 2 runs (2 atoms): 10 to 21 s each on one H200.", "r²SCAN relaxation of the clean boundary, in our DFT code (310 atoms): 15 s on one H200.", "relaxations of the guest in the perfect crystal's holes, on the learned potential PET-MAD (145 atoms): 73 s on 32 vCPUs (AMD EPYC).", "r²SCAN relaxation of the guest in the perfect crystal, in our DFT code (145 atoms): 14 s on one H200.", "r²SCAN single point of the perfect supercell, in our DFT code, 2 runs (144 atoms): 7 to 56 s each on one H200.", "r²SCAN single point of the guest in the perfect crystal, in our DFT code (145 atoms): 77 s on one H200.", "PBEsol relaxation of the bulk, in our DFT code (2 atoms): 6 s on 16 vCPUs (AMD EPYC).", "PBEsol single point of the guest in the perfect crystal, in our DFT code (145 atoms): 37 s on one H200.", "PBEsol single point of the perfect supercell, in our DFT code (144 atoms): 54 s on one H200.", "RPBE relaxation of the bulk, in our DFT code (2 atoms): 6 s on 16 vCPUs (AMD EPYC).", "RPBE single point of the guest in the perfect crystal, in our DFT code (145 atoms): 45 s on one H200.", "RPBE single point of the perfect supercell, in our DFT code (144 atoms): 29 s on one H200.", "r²SCAN single point of the bicrystal with its guests, in our DFT code (312 atoms): 3,026 s on 32 vCPUs (AMD EPYC).", "PBEsol single point of the bicrystal with its guests, in our DFT code (312 atoms): 999 s on 32 vCPUs (Intel Xeon).", "PBEsol single points of the grains' perfect crystals, in our DFT code (2 atoms): 18 s on one H200.", "RPBE single point of the bicrystal with its guests, in our DFT code (312 atoms): 585 s on 32 vCPUs (AMD EPYC).", "RPBE single points of the grains' perfect crystals, in our DFT code (2 atoms): 11 s on one H200.", "r²SCAN single point of the bicrystal, in our DFT code (310 atoms): 71 s on one H200.", "PBEsol single point of the bicrystal, in our DFT code (310 atoms): 29 s on one H200.", "RPBE single point of the bicrystal, in our DFT code (310 atoms): 30 s on one H200.", "r²SCAN transmission in our DFT code (471 atoms): 375 s on one H100.", "PBEsol transmission in our DFT code (471 atoms): 340 s on one H100.", "LAK transmission in our DFT code (471 atoms): 750 s on one H100.", "r²SCAN transmission in our DFT code (470 atoms): 350 s on one H200.", "PBEsol transmission in our DFT code (470 atoms): 267 s on one H200.", "LAK transmission in our DFT code (470 atoms): 378 s on one H200.", "r²SCAN relaxation of the boundary with its guests taken out again, in our DFT code (310 atoms): 271 s on 16 vCPUs (Intel Xeon)."]}